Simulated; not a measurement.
{"formula": "Zr2Rh6B", "space_group": "Fm-3m", "property": "optical response and colour of a metal", "method": {"name": "r²SCAN", "program": "dft", "known_error": "In our tests on 21 metals, its reflectance near 633 nm missed the measured one by 4 percentage points in the median, but by 19 to 28 in copper, TiN and AuAl₂, and in an earlier test by 38 in VN."}, "notes": ["The spectrum is that of independent particles, without local fields or spin–orbit coupling. The free electrons' damping isn't calculated, but taken as 0.1 eV. The transitions between bands are smeared by 0.1 eV, and their lifetimes, which would smooth peaks and dips, are left out.", "A reflectance is a flat surface's at normal incidence, and the colour is that of its mirror reflection in daylight. They and ε are means over polarisations. The film is free-standing and has that mean ε, and the sunlight is AM1.5G. The sphere is far smaller than the wavelength, and a value for a range is a mean over photon energy.", "The lowest plasmon is taken as the first energy at which ε₁ rises through zero with an ε₂ under 2, or under 5 if that zero is sharp. The strongest peak of energy loss can lie far higher. Over 8 eV ε₁ often grazes zero, so the plasmon can be many eV wide, and another zero could have counted. Its energy hasn't been tested against measurement."], "structure": {"cell": {"a": 8.015}, "sites": [["Zr", "8c", 0.25, 0.25, 0.25], ["Rh", "24e", 0.2571, 0, 0], ["B", "4a", 0, 0, 0]], "relaxed_in": "r²SCAN", "starting_structure": "a calculated one, made by putting other elements into a structure from the Materials Project or the Crystallography Open Database and relaxing it with the learned potential PET-OMat"}, "values": {"unscreened_plasma_energy_of_free_electrons_eV": 4.81, "lowest_plasmon_eV": 10.64, "interband_onset_eV": null, "reflectance_percent": {"450 nm": 55, "550 nm": 49, "633 nm": 51, "650 nm": 51}, "permittivity_at_633_nm": {"ε1": 11, "ε2": 22}, "interband_ε2": {"0.5 eV": 35, "0.75 eV": 36, "1 eV": 37, "1.25 eV": 17, "1.5 eV": 13, "2 eV": 21, "3 eV": 28, "5 eV": 10}, "colour_CIELAB": {"L*": 76, "a*": 2, "b*": -5, "C*": 5}, "sunlight_absorbed_by_an_opaque_piece_percent": 45, "daylight_through_a_10_nm_film_percent": 20, "absorption_of_a_small_sphere_in_water_um2_per_um3": {"400 to 700 nm": 7.6, "700 to 1350 nm": 5.4}, "mean_interband_ε2_from_800_to_2500_nm": 28}, "ground_state": {"method": "r²SCAN", "program": "dft", "energy_above_hull_meV_per_atom": 0, "magnetic_order": "none"}, "notes_on_the_results": {"notes": ["The mean ε₁ first rises through zero at 0.93 eV, but with an ε₂ of 34 that is too damped to count as a plasmon. The lowest zero that is sharp, or has little loss, is the plasmon at 10.64 eV.", "Up to 8 eV, the mean ε₂ of the transitions between bands has local peaks of 42 at 0.6 eV and 36 at 3.3 eV. It is already over 1 at 0.3 eV, the lowest energy that is looked at, so no onset is given. A clear window, in which it stays under 1 just above the plasmon, is looked for only where the plasmon lies under 5 eV.", "Between 0.5 and 5 eV, a small sphere of it in water absorbs with its most prominent peak at 4.61 eV, where its cross-section for each volume is 45 μm² per μm³ and ε is −5.1 + 11i. The sphere's plasmon needs ε₁ near −3.5 and a small ε₂."]}, "run_times": {"this_property": ["r²SCAN single point with independent-particle optics (9 atoms, 8×8×8 k-mesh, 147 bands, k·p interpolation between the k-points): 52 s on 4 vCPUs (AMD EPYC)."]}}